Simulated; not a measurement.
{"formula": "Al2SnO5", "space_group": "Cmcm", "property": "quasiparticle band gap", "method": {"name": "G₀W₀ from r²SCAN, without phonons or spin–orbit coupling, but for the values that name the coupling", "program": "dft", "known_error": "In our tests on 25 oxides such as SnO₂, CaO and LaAlO₃, G₀W₀ from r²SCAN missed 12 measured band gaps by 0.4 eV on average, either way, and lay 0.3 above 13 edges of absorption."}, "notes": ["For the gap with spin–orbit coupling, each band edge is moved as the coupling moves it in r²SCAN.", "Excitons absorb light below this gap: by some tens of meV in a covalent semiconductor, by up to several tenths of an eV in an oxide, and by 1 to 4 eV where molecular ions or separate groups, such as NO₂⁻ or VO₄³⁻, hold them.", "The DFT code gives the quasiparticle levels, and our own scripts extrapolate them in plane waves and k-points and interpolate them onto a denser mesh of k-points.", "Coordinates of k are in the reciprocal axes of the conventional cell."], "caution": "Some of these results are doubtful; see the notes after them.", "structure": {"cell": {"a": 3.637, "b": 9.571, "c": 10.057}, "sites": [["Al", "8f", 0, 0.1361, 0.0528], ["Sn", "4c", 0, 0.8133, 0.25], ["O", "4c", 0, 0.2226, 0.25], ["O", "8f", 0, 0.0435, 0.6097], ["O", "8f", 0, 0.3102, 0.5659]], "relaxed_in": "r²SCAN", "starting_structure": "a calculated one from the Alexandria database"}, "values": {"band_gap_eV": 6.2, "gap_type": "indirect", "valence_top_at": "near k = (0.38, 0.06, 0.29)", "conduction_bottom_at": "Γ", "least_direct_gap_eV": 6.37, "least_direct_gap_at": "Γ", "numerical_error_eV": 0.08, "quasiparticle_weight_at_valence_top": 0.79, "quasiparticle_weight_at_conduction_bottom": 0.85, "gap_between_the_same_states_in_r²SCAN_eV": 4.07, "gap_between_the_same_states_with_bare_exchange_eV": 13.5, "band_gap_with_spin_orbit_eV": 6.2, "least_direct_gap_with_spin_orbit_eV": 6.37}, "ground_state": {"method": "r²SCAN", "program": "dft", "energy_above_hull_meV_per_atom": 98, "band_gap_eV": 4.05, "band_gap_with_spin_orbit_eV": 4.06, "magnetic_order": "none"}, "notes_on_the_results": {"notes": ["In r²SCAN the valence-band top is at a point near k = (0.34, 0.71, 0), where G₀W₀'s band is too near its own top to tell which is higher.", "On 24 k-points, with the screening and the empty bands cut off at 100 eV, G₀W₀'s gap is an unconverged 5.84 eV. Extrapolating the mesh, from 12 and 24 points, changes that by −0.01 eV. Extrapolating the basis, by runs with harder PAW files and cutoffs of up to 260 eV on a coarser mesh, and by a remainder that is fitted to higher cutoffs in small cells, changes it by +0.37 eV. An edge lies between the mesh's points, where the correction is interpolated. The numerical error is about ±0.08 eV, mostly from the basis.", "Spin–orbit coupling changes r²SCAN's gap by under 0.02 eV."]}, "run_times": {"this_property": ["G₀W₀@r²SCAN quasiparticle energies with their ground state, 5 runs (16 atoms): from 17 s (6 k-points, 447 bands, 100 eV screening cutoff) to 41 s (24 k-points, 447 bands, 100 eV screening cutoff) on 4 vCPUs (Intel Xeon), summing to 2.5 min.", "G₀W₀@r²SCAN quasiparticle energies with their ground state (16 atoms, 6 k-points, 1,740 bands, 260 eV screening cutoff): 38 s on 16 vCPUs (Intel Xeon).", "r²SCAN single point with band energies (16 atoms, 80 k-points, bands at 9 k-points): 4 s on 16 vCPUs (AMD EPYC).", "r²SCAN single point with band energies (16 atoms, 80 k-points, bands at 2 k-points): 5 s on 4 vCPUs (Intel Xeon 6975P-C).", "r²SCAN+SOC single point with band energies (16 atoms, 80 k-points, with a search for the band edges over many further k-points): 60 s on 4 vCPUs (Intel Xeon Platinum 8124M).", "Together these used 25 vCPU-minutes."]}}